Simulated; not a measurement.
{"formula": "Nb2VSi2", "space_group": "P4/mbm", "property": "Bader charges", "method": {"name": "r²SCAN, with Bader's analysis of the density", "program": "our DFT code", "known_error": "In our tests on over 100 crystals, our DFT code's and VASP's mean charges of an element differed by 0.01 e in the median, and by about 0.3 e at most, in perchlorates, where our DFT code's match a calculation with all the electrons."}, "notes": ["A Bader charge is not an oxidation state: in a salt it's usually smaller, and in an alloy it also counts how the atoms share the space.", "Our own script averages the atoms' charges, and gives any maximum of the density on a bond between two like atoms of a non-metal or metalloid to those atoms.", "Electrons between the atoms, as in an electride, count as an atom's unless the density has a maximum there.", "The remaining notes are on the crystal's structure and ground state.", "A non-collinear magnetic order, of which none was calculated, may be lower.", "r²SCAN can give a metal moments that are too large, or that the real one lacks, and can choose the wrong order."], "structure": {"cell": {"a": 6.536, "c": 3.522}, "sites": [["Nb", "4g", 0.1719, 0.6719, 0], ["V", "2b", 0, 0, 0.5], ["Si", "4h", 0.3706, 0.8706, 0.5]], "relaxed_in": "r²SCAN", "starting_structure": "a calculated one from the Alexandria database"}, "values": {"mean_charges_e": {"Nb": 0.81, "V": 0.75, "Si": -1.18}, "mean_basin_volumes_Å3": {"Nb": 14.9, "V": 12.2, "Si": 16.6}}, "ground_state": {"method": "r²SCAN", "program": "our DFT code", "energy_above_hull_meV_per_atom": 27, "magnetic_order": "ferromagnetic"}, "run_times": {"this_property": ["Our DFT code, r²SCAN single point with Bader charges (10 atoms, 576 k-points, spin-polarised): 80 s on 4 vCPUs (AMD EPYC)."]}}